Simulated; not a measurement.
{"formula": "In3Ga3Sn", "space_group": "P6_3/m", "property": "optical response and colour of a metal", "method": {"name": "r²SCAN", "program": "dft", "known_error": "In our tests on 21 metals, its reflectance near 633 nm missed the measured one by 4 percentage points in the median, but by 19 to 28 in copper, TiN and AuAl₂, and in an earlier test by 38 in VN."}, "notes": ["The spectrum is that of independent particles, without local fields or spin–orbit coupling. The free electrons' damping isn't calculated, but taken as 0.1 eV. The transitions between bands are smeared by 0.1 eV, and their lifetimes, which would smooth peaks and dips, are left out.", "A reflectance is a flat surface's at normal incidence, and the colour is that of its mirror reflection in daylight. They and ε are means over polarisations. The film is free-standing and has that mean ε, and the sunlight is AM1.5G. The sphere is far smaller than the wavelength, and a value for a range is a mean over photon energy.", "The lowest plasmon is taken as the first energy at which ε₁ rises through zero with an ε₂ under 2, or under 5 if that zero is sharp. The strongest peak of energy loss can lie far higher. Over 8 eV ε₁ often grazes zero, so the plasmon can be many eV wide, and another zero could have counted. Its energy hasn't been tested against measurement.", "The remaining notes are on the crystal's structure and ground state.", "r²SCAN puts grey tin, the reference for Sn, about 0.1 eV per atom too far below white tin, the metal (against the real difference in Mehl et al., arXiv:2010.07168). So a metal's formation energy can be about 0.1 eV too high for each Sn atom, as our fit to measured intermetallics also finds, with a wide scatter. That changes its energy above the hull only where elemental Sn is a competing phase."], "caution": "The crystal's structure or ground state is in some doubt; see the notes after the results.", "structure": {"cell": {"a": 8.468, "c": 5.243}, "sites": [["In", "6h", 0.4496, 0.0904, 0.25], ["Ga", "6h", 0.0435, 0.8329, 0.25], ["Sn", "2c", "1/3", "2/3", 0.25]], "relaxed_in": "r²SCAN", "starting_structure": "a calculated one from the Alexandria database"}, "values": {"unscreened_plasma_energy_of_free_electrons_eV": 8.17, "least_unscreened_plasma_energy_over_polarisations_eV": 7.65, "polarisation_of_plasmon_and_onset": "along c", "lowest_plasmon_eV": 12.22, "interband_onset_eV": null, "reflectance_percent": {"450 nm": 92, "550 nm": 91, "633 nm": 91, "650 nm": 91}, "permittivity_at_633_nm": {"ε1": -49, "ε2": 17}, "interband_ε2": {"0.5 eV": 224, "0.75 eV": 129, "1 eV": 73, "1.25 eV": 55, "1.5 eV": 40, "2 eV": 15, "3 eV": 4.5, "5 eV": 1.3}, "plasmonic_quality_−ε1/ε2_at_633_nm": 2.9, "colour_CIELAB": {"L*": 97, "a*": 0, "b*": 0, "C*": 0}, "sunlight_absorbed_by_an_opaque_piece_percent": 9, "daylight_through_a_10_nm_film_percent": 12, "width_of_hyperbolic_range_eV": 0.0, "absorption_of_a_small_sphere_in_water_um2_per_um3": {"400 to 700 nm": 2.8, "700 to 1350 nm": 0.8}, "mean_interband_ε2_from_800_to_2500_nm": 91}, "ground_state": {"method": "r²SCAN", "program": "dft", "energy_above_hull_meV_per_atom": 136, "magnetic_order": "none"}, "notes_on_the_results": {"notes": ["The free electrons' plasma energy is 8.17 eV (7.6 across c and 9.1 along c). The plasmon is given for light polarised along c, where the crystal conducts best. With the transitions between bands, the lowest plasmon lies at 12.22 eV, where that polarisation's ε₁ rises through zero and ε₂, with the free electrons' part, is 0.10.", "For light polarised along c, the ε₂ of the transitions between bands is already over 1 at 0.3 eV, the lowest energy that is looked at, so no onset is given. A clear window, in which it stays under 1 just above the plasmon, is looked for only where the plasmon lies under 5 eV.", "The absorption of a small sphere of it in water has no strong, clear peak between 0.5 and 5 eV, but rises to 52 μm² per μm³ by 5 eV. The sphere's plasmon needs ε₁ near −3.5 and a small ε₂.", "The remaining notes are on the crystal's structure and ground state.", "Started from a learned potential's guess instead, DFT relaxes the crystal into another form, with space group P6_3/m and 23.78 Å³ per atom, which is 20 meV per atom lower, and which the energy above the hull doesn't count."]}, "run_times": {"this_property": ["r²SCAN single point with independent-particle optics (14 atoms, 225 k-points, 188 bands, k·p interpolation between the k-points): 2.4 min on 4 vCPUs (Intel Xeon)."]}}